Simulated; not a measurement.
{"material": "amorphous Zr₀.₈Hf₀.₂O₁.₄₅N₀.₃₆ on SiGe", "family": "amorphous insulators on silicon, germanium and other cubic channels", "design": {"channel": "SiGe", "host": "Zr", "guest": "Hf", "share": 0.2, "nitrogen": 0.2}, "what": "one periodic stack of amorphous Zr₀.₈Hf₀.₂O₁.₄₅N₀.₃₆ and SiGe(001), with two interfaces", "formula": "Hf8Zr33Ge44N18O71Si44", "method": "A stack is periodic, with two abrupt interfaces on SiGe(001), and has no native oxide, interlayer, hydrogen or fixed charge. The insulator has just enough extra anions to take the electrons of the faces' cut bonds. The channel is an unstrained, ordered cell of eight atoms, and not a random alloy. The insulator was melted and quenched between the faces by the learned potential PET-MAD, with every mass set to 25 u, under restraints that keep the channel whole, its back bonds free of anions, the anions apart and the film unpolarised. Then r²SCAN relaxed it for up to about eight steps at one k-point, with the channel's inner planes held, and lined up the two sides by the potentials at their atoms. The insulator's edges are medians over 6 cells of the glass alone, which PET-MAD quenched and r²SCAN relaxed. They are from PBE0 with 1/ε∞ of exact exchange, in one snapshot of PET-MAD's zero-point and 300 K vibrations. The channel's edges are HSE06's at r²SCAN's lattice, with the valence edge raised as spin–orbit coupling raises r²SCAN's. The code is our DFT code, but for the channel's lattice and spin–orbit shift and the glass's ε∞, which are VASP's.", "check_against_measurements": {"summary": "This method failed its check, against internal photoemission from one group on 12 channels and photoemission from seven groups on silicon. Between channels, a change in the insulator's conduction edge over the channel's valence edge was 0.68 eV off (root mean square), where 0.5 was allowed and predicting no change gives 0.70. A change of insulator was 0.69 eV off for electrons, against 0.64, and 0.87 for holes, against 0.92. Without silica, both were about twice as far off as predicting no change. Against internal photoemission, the conduction edges of insulators other than silica lay 0.5 eV too low on silicon, on average, and 0.5 eV too high on germanium. Barriers for holes were 0.7 eV too high on average, and Al₂O₃'s and HfO₂'s on silicon 0.9 to 2.3 eV too high. Nine of the alloy channels weren't compared, SiGe among them. The channel's gap, which the barrier for electrons subtracts, is unchecked, as are the density, the permittivity and the bonds.", "properties": {}}, "caveats": ["The potential feels no long-range field, and it sets where the ions near the interface end up, and so the interface's dipole. Melting eight pairs again in r²SCAN moved their mean barriers by up to 0.7 eV, and the standard errors leave that out.", "A stack has a gap if r²SCAN gives it over 0.3 eV at its one k-point. The others are averaged in, and the mean is unsound if they are the majority.", "By our own rule, a cell is partly crystallised if its cations' strongest Bragg peak is over half a perfect crystal's. Glassy ones have 0.15 to 0.4 of it, and some lie between.", "The hybrid's gaps of these glasses can miss those of real films by about 2 eV either way. Silica's is 9.9 eV against a measured 8.9 (Afanas'ev and Stesmans, 2000)."], "this_stack": {"electron_barrier_ev": 0.986, "hole_barrier_ev": 2.583, "r2scan_gap_at_one_k_point_ev": 1.008}, "mean_of_all_stacks": {"electron_barrier_ev": 1.358, "hole_barrier_ev": 2.217, "percent_with_a_gap": 100.0}, "partly_crystallised": false, "strongest_bragg_peak_of_the_cations": 0.277, "mean_atom_of_the_channel_faces": {"bonds_to_insulator_anions": 2.0, "bonds_to_insulator_cations": 0.0, "bonds_along_the_face": 0.0, "share_with_under_four_bonds": 0.0}, "largest_force_left_ev_angstrom": 0.046, "quench_ps": 13.8, "structure_from_learned_potential": {"lattice_angstrom": [[11.106, 0.0, 0.0], [0.0, 11.106, 0.0], [0.0, 0.0, 30.116]], "sites_fractional": [["Si", 0.034, 0.0405, 0.4619], ["Ge", 0.234, 0.2392, 0.458], ["Si", 0.0268, 0.5026, 0.4588], ["Ge", 0.2279, 0.7375, 0.4675], ["Si", 0.5341, 0.0208, 0.4673], ["Ge", 0.7487, 0.2329, 0.4636], ["Si", 0.5308, 0.5101, 0.4651], ["Ge", 0.7243, 0.7369, 0.458], ["Si", 0.1271, 0.3744, 0.4096], ["Ge", 0.388, 0.1216, 0.4197], ["Si", 0.1249, 0.8856, 0.4181], ["Ge", 0.3817, 0.6203, 0.4214], ["Si", 0.6284, 0.3743, 0.4172], ["Ge", 0.8853, 0.1238, 0.4144], ["Si", 0.6161, 0.8807, 0.4144], ["Ge", 0.8813, 0.6219, 0.418], ["Si", 0.0015, 0.2505, 0.3673], ["Ge", 0.2544, 0.0025, 0.3708], ["Si", 0.0046, 0.753, 0.3715], ["Ge", 0.2523, 0.507, 0.369], ["Si", 0.5045, 0.2501, 0.371], ["Ge", 0.7485, 0.0012, 0.3694], ["Si", 0.4981, 0.7491, 0.3707], ["Ge", 0.7502, 0.5004, 0.3701], ["Si", 0.1223, 0.125, 0.3227], ["Ge", 0.3778, 0.375, 0.3227], ["Si", 0.1223, 0.625, 0.3227], ["Ge", 0.3778, 0.875, 0.3227], ["Si", 0.6223, 0.125, 0.3227], ["Ge", 0.8778, 0.375, 0.3227], ["Si", 0.6223, 0.625, 0.3227], ["Ge", 0.8778, 0.875, 0.3227], ["Si", 0.0027, 0.0, 0.2766], ["Ge", 0.2472, 0.25, 0.2766], ["Si", 0.0027, 0.5, 0.2766], ["Ge", 0.2472, 0.75, 0.2766], ["Si", 0.5027, 0.0, 0.2766], ["Ge", 0.7472, 0.25, 0.2766], ["Si", 0.5027, 0.5, 0.2766], ["Ge", 0.7472, 0.75, 0.2766], ["Si", 0.1223, 0.375, 0.2305], ["Ge", 0.3778, 0.125, 0.2305], ["Si", 0.1223, 0.875, 0.2305], ["Ge", 0.3778, 0.625, 0.2305], ["Si", 0.6223, 0.375, 0.2305], ["Ge", 0.8778, 0.125, 0.2305], ["Si", 0.6223, 0.875, 0.2305], ["Ge", 0.8778, 0.625, 0.2305], ["Si", 0.0027, 0.25, 0.1844], ["Ge", 0.2472, 0.0, 0.1844], ["Si", 0.0027, 0.75, 0.1844], ["Ge", 0.2472, 0.5, 0.1844], ["Si", 0.5027, 0.25, 0.1844], ["Ge", 0.7472, 0.0, 0.1844], ["Si", 0.5027, 0.75, 0.1844], ["Ge", 0.7472, 0.5, 0.1844], ["Si", 0.1223, 0.125, 0.1383], ["Ge", 0.3778, 0.375, 0.1383], ["Si", 0.1223, 0.625, 0.1383], ["Ge", 0.3778, 0.875, 0.1383], ["Si", 0.6223, 0.125, 0.1383], ["Ge", 0.8778, 0.375, 0.1383], ["Si", 0.6223, 0.625, 0.1383], ["Ge", 0.8778, 0.875, 0.1383], ["Si", 0.9975, 0.0098, 0.0924], ["Ge", 0.2547, 0.2505, 0.0878], ["Si", 0.0043, 0.4964, 0.0928], ["Ge", 0.2506, 0.7541, 0.0918], ["Si", 0.5039, 0.0044, 0.0874], ["Ge", 0.7486, 0.249, 0.0895], ["Si", 0.4964, 0.5047, 0.0908], ["Ge", 0.7495, 0.7455, 0.0949], ["Si", 0.1279, 0.3866, 0.0437], ["Ge", 0.3924, 0.141, 0.0345], ["Si", 0.125, 0.8901, 0.0503], ["Ge", 0.3846, 0.6406, 0.0421], ["Si", 0.6229, 0.3833, 0.0465], ["Ge", 0.8891, 0.1356, 0.039], ["Si", 0.6337, 0.8665, 0.0471], ["Ge", 0.8795, 0.6229, 0.0499], ["Si", 0.0322, 0.2556, 0.9925], ["Ge", 0.2254, 0.0265, 0.9963], ["Si", 0.0068, 0.7544, 0.0114], ["Ge", 0.2139, 0.5572, 0.9994], ["Si", 0.542, 0.2712, 0.9866], ["Ge", 0.7969, 0.9504, 0.0015], ["Si", 0.5347, 0.7425, 0.994], ["Ge", 0.7278, 0.531, 0.0009], ["O", 0.582, 0.7454, 0.6967], ["O", 0.8846, 0.342, 0.6924], ["Hf", 0.7312, 0.9769, 0.8091], ["Zr", 0.7679, 0.7559, 0.7341], ["Zr", 0.5456, 0.2413, 0.6487], ["O", 0.7393, 0.5551, 0.7222], ["Zr", 0.0148, 0.7059, 0.667], ["O", 0.9541, 0.7197, 0.7335], ["N", 0.6333, 0.6425, 0.9668], ["O", 0.2478, 0.4372, 0.8555], ["O", 0.757, 0.4356, 0.9524], ["N", 0.1614, 0.4474, 0.58], ["Hf", 0.7365, 0.4933, 0.7944], ["Zr", 0.0306, 0.0082, 0.7769], ["O", 0.0344, 0.9694, 0.7149], ["N", 0.58, 0.044, 0.6408], ["O", 0.4036, 0.4757, 0.7452], ["N", 0.6612, 0.8058, 0.6021], ["Zr", 0.2518, 0.5868, 0.7348], ["N", 0.2226, 0.0554, 0.7692], ["Zr", 0.7645, 0.7608, 0.9116], ["O", 0.4737, 0.8443, 0.9622], ["O", 0.005, 0.4439, 0.509], ["O", 0.8323, 0.7656, 0.6647], ["Zr", 0.3956, 0.0368, 0.7937], ["O", 0.5713, 0.3965, 0.7977], ["Zr", 0.6174, 0.4913, 0.9085], ["O", 0.3822, 0.6059, 0.6779], ["O", 0.4137, 0.9537, 0.7324], ["O", 0.8703, 0.8768, 0.7865], ["Zr", 0.6254, 0.0497, 0.9113], ["N", 0.4097, 0.8566, 0.6067], ["Zr", 0.0484, 0.7076, 0.9118], ["Zr", 0.0408, 0.4108, 0.7223], ["N", 0.108, 0.1573, 0.4844], ["O", 0.4937, 0.9696, 0.5152], ["O", 0.4567, 0.7102, 0.8921], ["O", 0.2251, 0.3493, 0.6781], ["Zr", 0.8178, 0.1976, 0.5805], ["O", 0.2533, 0.7714, 0.743], ["O", 0.6191, 0.1614, 0.9639], ["Zr", 0.0675, 0.05, 0.6347], ["O", 0.0507, 0.2172, 0.73], ["O", 0.5855, 0.0824, 0.7797], ["O", 0.1696, 0.0042, 0.5839], ["N", 0.0996, 0.6681, 0.9792], ["Hf", 0.5436, 0.74, 0.8289], ["Zr", 0.7774, 0.6541, 0.5936], ["O", 0.5854, 0.6163, 0.7806], ["N", 0.018, 0.5677, 0.8694], ["O", 0.4714, 0.4727, 0.8697], ["O", 0.4997, 0.4435, 0.5111], ["O", 0.8026, 0.6611, 0.7979], ["O", 0.7268, 0.1221, 0.8612], ["O", 0.8899, 0.5566, 0.6365], ["O", 0.1176, 0.6122, 0.4775], ["O", 0.0068, 0.1973, 0.5872], ["Hf", 0.904, 0.4494, 0.9078], ["O", 0.637, 0.1209, 0.4763], ["O", 0.1307, 0.6242, 0.7935], ["O", 0.0899, 0.8634, 0.8122], ["O", 0.2787, 0.5218, 0.9476], ["Zr", 0.5747, 0.0055, 0.7073], ["N", 0.6976, 0.3134, 0.6147], ["O", 0.4246, 0.583, 0.592], ["O", 0.6301, 0.5649, 0.6378], ["O", 0.2599, 0.3213, 0.5084], ["Zr", 0.8608, 0.1758, 0.7196], ["Zr", 0.5612, 0.9499, 0.5789], ["O", 0.1386, 0.6826, 0.6092], ["O", 0.972, 0.9627, 0.5015], ["O", 0.9414, 0.4576, 0.7785], ["Zr", 0.871, 0.8913, 0.5454], ["O", 0.4412, 0.1918, 0.7077], ["O", 0.6159, 0.6262, 0.4736], ["O", 0.9321, 0.702, 0.5588], ["N", 0.7565, 0.0244, 0.573], ["N", 0.8742, 0.1086, 0.787], ["N", 0.76, 0.4167, 0.8619], ["O", 0.7085, 0.534, 0.5566], ["N", 0.2196, 0.7422, 0.8836], ["N", 0.1123, 0.5646, 0.6929], ["O", 0.9868, 0.3162, 0.8569], ["O", 0.1529, 0.8622, 0.6562], ["O", 0.2407, 0.9502, 0.9451], ["Zr", 0.2359, 0.9382, 0.7112], ["O", 0.2142, 0.0967, 0.6753], ["Zr", 0.5699, 0.2635, 0.7537], ["O", 0.7465, 0.9426, 0.7104], ["O", 0.8059, 0.2566, 0.5186], ["Zr", 0.1038, 0.3056, 0.5402], ["Hf", 0.3248, 0.5811, 0.8898], ["O", 0.5181, 0.3724, 0.9493], ["Zr", 0.5493, 0.4561, 0.5752], ["N", 0.4305, 0.3445, 0.6137], ["Hf", 0.2499, 0.2303, 0.7279], ["Zr", 0.8327, 0.2518, 0.8316], ["Zr", 0.7844, 0.9381, 0.6415], ["Zr", 0.9692, 0.7169, 0.8076], ["O", 0.7497, 0.8037, 0.5104], ["O", 0.6678, 0.6501, 0.8712], ["O", 0.2141, 0.7497, 0.5294], ["O", 0.8824, 0.1026, 0.6553], ["Zr", 0.3855, 0.4196, 0.8096], ["O", 0.3933, 0.2375, 0.7895], ["O", 0.9117, 0.8361, 0.9798], ["O", 0.593, 0.3843, 0.6976], ["N", 0.3956, 0.8802, 0.8292], ["O", 0.6326, 0.8465, 0.7795], ["O", 0.6772, 0.1703, 0.707], ["Zr", 0.3669, 0.874, 0.9072], ["Hf", 0.2496, 0.7719, 0.815], ["Zr", 0.2343, 0.8409, 0.5913], ["O", 0.8727, 0.6247, 0.9319], ["O", 0.7601, 0.3086, 0.7714], ["Zr", 0.2917, 0.4618, 0.6291], ["O", 0.7303, 0.9302, 0.946], ["N", 0.1913, 0.3954, 0.7663], ["Zr", 0.5454, 0.5657, 0.7165], ["O", 0.6635, 0.8877, 0.8645], ["O", 0.3668, 0.6275, 0.8142], ["O", 0.4594, 0.0347, 0.8942], ["O", 0.9499, 0.9083, 0.6106], ["O", 0.9168, 0.8, 0.8757], ["Hf", 0.087, 0.4462, 0.8239], ["Zr", 0.0922, 0.6023, 0.5517], ["Zr", 0.5022, 0.714, 0.6329], ["O", 0.1213, 0.1454, 0.9791], ["O", 0.9828, 0.3336, 0.9514], ["Zr", 0.7596, 0.443, 0.6616]]}, "structure_after_r2scan": {"lattice_angstrom": [[11.106, 0.0, 0.0], [0.0, 11.106, 0.0], [0.0, 0.0, 30.116]], "sites_fractional": [["Si", 0.0271, 0.0281, 0.462], ["Ge", 0.2278, 0.2302, 0.4591], ["Si", 0.0215, 0.493, 0.4581], ["Ge", 0.2215, 0.7262, 0.4688], ["Si", 0.5312, 0.0116, 0.4668], ["Ge", 0.7457, 0.2232, 0.4642], ["Si", 0.5277, 0.5013, 0.4634], ["Ge", 0.7207, 0.7259, 0.4568], ["Si", 0.1255, 0.3656, 0.41], ["Ge", 0.385, 0.1173, 0.4209], ["Si", 0.124, 0.877, 0.4191], ["Ge", 0.3769, 0.6142, 0.4221], ["Si", 0.6287, 0.3667, 0.4171], ["Ge", 0.882, 0.117, 0.4145], ["Si", 0.6157, 0.8731, 0.4145], ["Ge", 0.8791, 0.6156, 0.4178], ["Si", 0.9975, 0.2462, 0.3672], ["Ge", 0.2518, 0.9985, 0.3712], ["Si", 0.0023, 0.7491, 0.3714], ["Ge", 0.2476, 0.5023, 0.3691], ["Si", 0.5017, 0.2462, 0.371], ["Ge", 0.7449, 0.9971, 0.3689], ["Si", 0.4944, 0.7454, 0.3706], ["Ge", 0.7473, 0.4959, 0.3695], ["Si", 0.1223, 0.125, 0.3227], ["Ge", 0.3778, 0.375, 0.3227], ["Si", 0.1223, 0.625, 0.3227], ["Ge", 0.3778, 0.875, 0.3227], ["Si", 0.6223, 0.125, 0.3227], ["Ge", 0.8778, 0.375, 0.3227], ["Si", 0.6223, 0.625, 0.3227], ["Ge", 0.8778, 0.875, 0.3227], ["Si", 0.0027, 0.0, 0.2766], ["Ge", 0.2472, 0.25, 0.2766], ["Si", 0.0027, 0.5, 0.2766], ["Ge", 0.2472, 0.75, 0.2766], ["Si", 0.5027, 0.0, 0.2766], ["Ge", 0.7472, 0.25, 0.2766], ["Si", 0.5027, 0.5, 0.2766], ["Ge", 0.7472, 0.75, 0.2766], ["Si", 0.1223, 0.375, 0.2305], ["Ge", 0.3778, 0.125, 0.2305], ["Si", 0.1223, 0.875, 0.2305], ["Ge", 0.3778, 0.625, 0.2305], ["Si", 0.6223, 0.375, 0.2305], ["Ge", 0.8778, 0.125, 0.2305], ["Si", 0.6223, 0.875, 0.2305], ["Ge", 0.8778, 0.625, 0.2305], ["Si", 0.0027, 0.25, 0.1844], ["Ge", 0.2472, 0.0, 0.1844], ["Si", 0.0027, 0.75, 0.1844], ["Ge", 0.2472, 0.5, 0.1844], ["Si", 0.5027, 0.25, 0.1844], ["Ge", 0.7472, 0.0, 0.1844], ["Si", 0.5027, 0.75, 0.1844], ["Ge", 0.7472, 0.5, 0.1844], ["Si", 0.1223, 0.125, 0.1383], ["Ge", 0.3778, 0.375, 0.1383], ["Si", 0.1223, 0.625, 0.1383], ["Ge", 0.3778, 0.875, 0.1383], ["Si", 0.6223, 0.125, 0.1383], ["Ge", 0.8778, 0.375, 0.1383], ["Si", 0.6223, 0.625, 0.1383], ["Ge", 0.8778, 0.875, 0.1383], ["Si", 0.9969, 0.0088, 0.0925], ["Ge", 0.2517, 0.2511, 0.0888], ["Si", 0.0021, 0.4957, 0.093], ["Ge", 0.2519, 0.7535, 0.0914], ["Si", 0.503, 0.0048, 0.0877], ["Ge", 0.7486, 0.2486, 0.0895], ["Si", 0.4951, 0.5051, 0.0896], ["Ge", 0.7473, 0.7462, 0.0946], ["Si", 0.1235, 0.3828, 0.0442], ["Ge", 0.3844, 0.1365, 0.0357], ["Si", 0.1225, 0.8865, 0.0508], ["Ge", 0.382, 0.6429, 0.0383], ["Si", 0.6189, 0.3776, 0.0459], ["Ge", 0.8859, 0.131, 0.0381], ["Si", 0.6313, 0.8684, 0.0461], ["Ge", 0.8761, 0.6208, 0.0496], ["Si", 0.0306, 0.2472, 0.9938], ["Ge", 0.2215, 0.0195, 0.9971], ["Si", 0.0049, 0.7514, 0.0118], ["Ge", 0.2069, 0.5514, 0.0], ["Si", 0.5271, 0.2598, 0.9886], ["Ge", 0.7958, 0.9455, 0.9996], ["Si", 0.536, 0.7521, 0.9906], ["Ge", 0.722, 0.5286, 0.0017], ["O", 0.5657, 0.7157, 0.6966], ["O", 0.8649, 0.3152, 0.6944], ["Hf", 0.7131, 0.9525, 0.8119], ["Zr", 0.7498, 0.7308, 0.7348], ["Zr", 0.5327, 0.2166, 0.6478], ["O", 0.724, 0.53, 0.7223], ["Zr", 0.0005, 0.6833, 0.6673], ["O", 0.9389, 0.6978, 0.7341], ["N", 0.6329, 0.6443, 0.9674], ["O", 0.2363, 0.4113, 0.8567], ["O", 0.746, 0.4274, 0.9539], ["N", 0.1479, 0.4284, 0.5803], ["Hf", 0.7198, 0.4697, 0.7979], ["Zr", 0.0042, 0.972, 0.7802], ["O", 0.9861, 0.9811, 0.7158], ["N", 0.5699, 0.0201, 0.6411], ["O", 0.3899, 0.4538, 0.7463], ["N", 0.6482, 0.7816, 0.6014], ["Zr", 0.2352, 0.5552, 0.7323], ["N", 0.204, 0.0175, 0.7744], ["Zr", 0.7508, 0.7463, 0.9129], ["O", 0.4952, 0.8563, 0.9529], ["O", 0.9959, 0.4332, 0.5079], ["O", 0.8184, 0.7399, 0.6643], ["Zr", 0.3809, 0.014, 0.8015], ["O", 0.5565, 0.3711, 0.7982], ["Zr", 0.6032, 0.4754, 0.9104], ["O", 0.37, 0.5758, 0.6757], ["O", 0.4012, 0.933, 0.7362], ["O", 0.8511, 0.8513, 0.7878], ["Zr", 0.5948, 0.0222, 0.9132], ["N", 0.398, 0.8327, 0.6072], ["Zr", 0.0349, 0.6928, 0.9116], ["Zr", 0.0088, 0.3972, 0.7267], ["N", 0.1004, 0.1464, 0.4841], ["O", 0.4899, 0.9572, 0.5144], ["O", 0.4428, 0.6859, 0.8965], ["O", 0.2453, 0.3314, 0.6794], ["Zr", 0.8084, 0.1729, 0.5818], ["O", 0.2412, 0.7422, 0.7415], ["O", 0.5901, 0.1461, 0.9618], ["Zr", 0.0516, 0.0287, 0.6375], ["O", 0.0415, 0.2103, 0.7279], ["O", 0.5688, 0.059, 0.7833], ["O", 0.1586, 0.9847, 0.588], ["N", 0.0941, 0.6636, 0.9789], ["Hf", 0.5304, 0.7142, 0.8296], ["Zr", 0.7676, 0.6303, 0.5929], ["O", 0.5698, 0.5915, 0.7807], ["N", 0.0055, 0.5496, 0.869], ["O", 0.4607, 0.4518, 0.8702], ["O", 0.4946, 0.4305, 0.5086], ["O", 0.7816, 0.6403, 0.798], ["O", 0.7049, 0.0957, 0.8646], ["O", 0.8758, 0.5307, 0.6364], ["O", 0.1131, 0.6001, 0.4778], ["O", 0.9971, 0.1764, 0.5879], ["Hf", 0.891, 0.4338, 0.9093], ["O", 0.6323, 0.113, 0.4768], ["O", 0.1206, 0.5957, 0.7932], ["O", 0.07, 0.8244, 0.8121], ["O", 0.2611, 0.5032, 0.9478], ["Zr", 0.5584, 0.9863, 0.7082], ["N", 0.6847, 0.2899, 0.6141], ["O", 0.4163, 0.5566, 0.5901], ["O", 0.6189, 0.5395, 0.6357], ["O", 0.248, 0.3093, 0.5103], ["Zr", 0.8592, 0.141, 0.719], ["Zr", 0.549, 0.9273, 0.5785], ["O", 0.126, 0.6646, 0.6103], ["O", 0.9635, 0.9513, 0.5018], ["O", 0.923, 0.4531, 0.7829], ["Zr", 0.8653, 0.8733, 0.5453], ["O", 0.4416, 0.159, 0.7072], ["O", 0.6132, 0.616, 0.4736], ["O", 0.9225, 0.682, 0.559], ["N", 0.7445, 0.0001, 0.5733], ["N", 0.861, 0.0845, 0.7913], ["N", 0.7426, 0.397, 0.8648], ["O", 0.7045, 0.5088, 0.5554], ["N", 0.2088, 0.7231, 0.8833], ["N", 0.0916, 0.5368, 0.6924], ["O", 0.9684, 0.2979, 0.8587], ["O", 0.1309, 0.845, 0.6617], ["O", 0.2465, 0.9385, 0.947], ["Zr", 0.2294, 0.9182, 0.7157], ["O", 0.198, 0.0748, 0.6798], ["Zr", 0.5604, 0.2366, 0.7544], ["O", 0.7269, 0.9136, 0.7097], ["O", 0.8049, 0.2381, 0.5198], ["Zr", 0.0876, 0.2869, 0.5393], ["Hf", 0.3105, 0.5597, 0.8904], ["O", 0.5032, 0.3652, 0.9527], ["Zr", 0.5442, 0.4312, 0.5728], ["N", 0.4242, 0.316, 0.609], ["Hf", 0.2332, 0.2162, 0.7283], ["Zr", 0.8126, 0.225, 0.8361], ["Zr", 0.7684, 0.9128, 0.6418], ["Zr", 0.9527, 0.6804, 0.8072], ["O", 0.7443, 0.7895, 0.5099], ["O", 0.6557, 0.6299, 0.8723], ["O", 0.2066, 0.7369, 0.5307], ["O", 0.8627, 0.0835, 0.6521], ["Zr", 0.3748, 0.3983, 0.8106], ["O", 0.3731, 0.2177, 0.7865], ["O", 0.9109, 0.8324, 0.9799], ["O", 0.5798, 0.3577, 0.6973], ["N", 0.3832, 0.8458, 0.8287], ["O", 0.6169, 0.8222, 0.7807], ["O", 0.6735, 0.1425, 0.711], ["Zr", 0.3523, 0.8522, 0.904], ["Hf", 0.2343, 0.7438, 0.8129], ["Zr", 0.2203, 0.8214, 0.5942], ["O", 0.8656, 0.6106, 0.9331], ["O", 0.7492, 0.288, 0.7767], ["Zr", 0.2896, 0.4364, 0.6261], ["O", 0.7325, 0.9247, 0.9438], ["N", 0.1709, 0.3778, 0.7658], ["Zr", 0.5312, 0.5387, 0.7166], ["O", 0.6433, 0.8627, 0.8662], ["O", 0.3538, 0.6016, 0.8168], ["O", 0.4366, 0.0199, 0.8813], ["O", 0.937, 0.8867, 0.6117], ["O", 0.9027, 0.7819, 0.8763], ["Hf", 0.0766, 0.4214, 0.8267], ["Zr", 0.0837, 0.5839, 0.5515], ["Zr", 0.4899, 0.6877, 0.6322], ["O", 0.1223, 0.1403, 0.9783], ["O", 0.9762, 0.324, 0.9529], ["Zr", 0.7461, 0.4181, 0.6616]]}, "definitions": "The barrier for holes is the channel's valence edge less the insulator's, and that for electrons is the insulator's conduction edge less the channel's. By our own rule, the glass's valence edge passes over one filled level for every 20 anions, which in oxides usually puts it 0.2 to 0.7 eV under the highest, and with nitrogen can put it further. Its conduction edge passes over up to as many empty levels that are spread over fewer than ten atoms.", "run_times": ["r²SCAN and HSE06 on the channel's crystal in our DFT code (8 atoms): 40 s on 16 vCPUs (AMD EPYC).", "melt, quench and vibrations of the glass with PET-MAD, 6 runs (99 atoms): 748 to 872 s each on 4 vCPUs (Intel Xeon).", "r²SCAN relaxation of the glass in our DFT code, 6 runs (99 atoms): 153 to 551 s each on 16 vCPUs (AMD EPYC, Intel Xeon).", "levels of the glass in our DFT code, once with HSE06 and twice with dielectric-dependent PBE0, 6 runs (99 atoms): 243 to 441 s each on 16 vCPUs (AMD EPYC).", "melt and quench of the insulator on the channel with PET-MAD, 10 runs (218 atoms): 1,100 to 1,561 s each on 16 vCPUs (AMD EPYC).", "r²SCAN relaxation of the stack in our DFT code, 10 runs (218 atoms): 206 to 440 s each on 16 vCPUs (AMD EPYC, Intel Xeon)."]}